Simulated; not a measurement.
{"formula": "YMgAu2", "space_group": "Fm-3m", "property": "surface energy and work function", "of": {"face": "(1 1 1)", "termination": "half a plane of Mg, with Au at 1.00 Å beneath it as cut"}, "method": {"name": "r²SCAN on a slab", "program": "dft", "known_error": "In our r²SCAN tests, work functions were 0.2 eV too low on average and up to 0.7 (37 faces of 16 crystals), and five elements' mean surface energies within 21% of measurement; compounds' are untested."}, "notes": ["The surface stress is rough: in our test on one face of a metal, it went from 0.8 to 1.9 N/m with the mesh and the thickness.", "The cut leaves half of one plane on each side, and a face that ends in a whole plane can have very different values.", "The cut breaks 19.4 Mg–Au (2.99 Å), 14.6 Au–Au (3.45 Å), 14.6 Y–Mg (3.45 Å) and 9.7 Y–Au (2.99 Å) bonds per nm², for the two new faces together.", "The slab is bare and stoichiometric. A learned potential (PET-OMat) chose its cut and starting positions, from which r²SCAN relaxed it. A reconstruction may have been missed, and no other thickness was tried.", "The values leave out spin–orbit coupling."], "caution": "The crystal's structure or ground state is in some doubt; see the notes after the results.", "values": {"surface_energy_J_per_m2": 1.12, "work_function_eV": 3.76, "tensile_surface_stress_averaged_over_directions_N_per_m": 0.6, "outer_atoms_move_out_from_slab_middle_A": {"Mg": -0.24}}, "structure": {"cell": {"a": 6.897}, "sites": [["Y", "4a", 0, 0, 0], ["Mg", "4b", 0.5, 0.5, 0.5], ["Au", "8c", 0.25, 0.25, 0.25]], "relaxed_in": "r²SCAN", "starting_structure": "a calculated one from the Materials Project", "slab": {"atoms": 32, "thickness_A": 15.9, "surface_cell": {"a": 4.88, "b": 8.45, "gamma": 90.0}}}, "ground_state": {"method": "r²SCAN", "program": "dft", "energy_above_hull_meV_per_atom": 9, "magnetic_order": "none"}, "notes_on_the_results": {"notes": ["Another cut of this face gives 1.1 J/m², as the mean of its two sides.", "The remaining notes are on the crystal's structure and ground state.", "The crystal lies 9 meV per atom above another structure of this formula, one from OQMD in space group P6_3/mmc."]}, "run_times": {"this_property": ["The learned potential PET-OMat, first guess at the structure, which DFT may not use (4 atoms): 7 s on 4 vCPUs (Intel Xeon).", "The learned potential PET-OMat, screening and relaxations of candidate slabs, 3 runs (at most 112 atoms): from 39 s (1 face) to 74 s (8 faces) on 16 vCPUs (AMD EPYC), summing to 2.6 min.", "r²SCAN relaxation in a fixed cell, 5 runs (cell with vacuum): from 10 s (16 atoms, 64 k-points, 4 steps) to 43 s (32 atoms, 40 k-points, 4 steps) on 16 vCPUs, summing to 2.3 min.", "r²SCAN single point, 6 runs: from 16 s (16 atoms, 144 k-points, cell with vacuum) to 42 s (32 atoms, 84 k-points, cell with vacuum) on 16 vCPUs (AMD EPYC), summing to 2.8 min.", "r²SCAN single point, 3 runs (4 atoms): from 29 s (2,448 k-points) to 60 s (2,592 k-points) on 4 vCPUs (AMD EPYC), summing to 2.0 min.", "Together these used 2.2 vCPU-hours.", "These runs were for 5 cuts of its faces together."]}}